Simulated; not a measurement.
{"material": "ZrO2 with Gd on 12.5% of the cation sites and compensating vacancies on 3.12% of the O sites, as a (001) film at -2% biaxial strain", "series": ["ZrO2 with 2n Gd on cation sites and n anion vacancies, in a cell of 32 formula units, as a (001) film at -2% strain: the number n changes", "Fluorite oxides with 4 Gd on cation sites and 2 anion vacancies, in a cell of 32 formula units, as a (001) film at -2% strain: the host changes", "ZrO2 with 4 X on cation sites and 2 anion vacancies, in a cell of 32 formula units, as a (001) film at -2% strain: the element X changes", "ZrO2 with 4 Gd on cation sites and 2 anion vacancies, in a cell of 32 formula units, as a (001) film: the strain changes"], "method": "Plane-wave PAW DFT in our DFT code, with static nuclei, in a neutral periodic cell of 32 formula units, Zr28Gd4O62. Structures were searched with the learned potential PET-MAD, which also proposed the steps, and relaxed on r²SCAN+rVV10's forces at the k-point (¼, ¼, ¼). Values in r²SCAN, PBEsol and LDA are each relaxed again in that functional, on its own lattice, and HSE06's are single points on the r²SCAN+rVV10 structures. Energies, gaps and charges are taken on four k-points that include Γ, after a search for lower electronic states, which also tries spin in the main method, and in the others if the gap is narrow. A gap is between the last filled and the first empty level there, a defect's included. The smooth cutoff is centred at 570 eV, or 510 eV in HSE06. The film is a bulk cell with no surfaces, whose plane is held at this strain from the same composition's stress-free polar phase (positive is tensile). It can stretch and shear out of that plane. The polar phase's long axis is a, its polar and spacer layers alternate along b, and its polar axis is c. Space groups are those of the pure oxides. Each phase was tested for a plateau by relaxing its atoms further, towards 0.001 eV/Å, and then its cell if they moved, and any fall of over 0.5 meV per formula unit was kept. The cations are in one fixed quasi-random arrangement. The 4f shell of Gd is held in the core. Coordinations are Hoppe's effective ones, with their weighted bond lengths. PET-MAD tried each compensating vacancy or guest anion on each site in turn, separately in each stress-free phase. With several such vacancies that reaches only a few of their arrangements, so a phase's lowest one may lie several to tens of meV per formula unit under the one that is given. The search for the tetragonal phase leans against forms in which Hf and Zr lose their eighth bond, and of two searches for a sevenfold phase, one that keeps it whole is preferred to one that half collapses. Each rival phase is clamped to the same plane, in the lowest of the orientations that fit it best. The polar phase has the film's named orientation, and is listed again in its own lowest one, which is the fair match for its rivals. Lattices are in the first one's axes. The orientations that are tried follow the pure phase's shape and symmetry, so with dopants or vacancies an untried one can lie lower. The other methods keep the main one's orientations, which needn't be their lowest, as the functionals differ in how far they favour a denser one. A phase that wasn't found may last in an orientation that fits less well. Two cells' levels are lined up by the mean electrostatic potential at their O atoms. There is no vibrational, surface or interface energy.", "known_errors": ["The checks against measurements give mean differences, for r²SCAN+rVV10 unless another method is named. Our marks were set beforehand. A value's is in brackets, and changes between compositions or stresses have to be within 50% of their size, with 80% going the right way.", "The polar phase's lattice constants, against measured ones of HfO2 with Ce, Y or Zr and of ZrO2: 0.6% off on 16 values (mark 1%). This met our marks.", "The HSE06 gap, against a film of Hf0.5Zr0.5O2: 6% too high on 1 value (mark 10%). This met our marks.", "The tetragonal phase's energy over the monoclinic's at 0 K, against the heats of that change in hot HfO2 and ZrO2: 28% too high on 2 values (mark 30%); the change is 98% off. This missed our marks.", "Whether the dopants with which one lab found a high remanent polarisation (Y, La, Sr, Ba, Nd, Sm and Er) favour polar over monoclinic HfO2, at 6.25%, more than those with a low one (Al, Ga, In, Mg, Co and Ni): 42 of 42 pairs go the right way. This met our marks. The order within either group wasn't tested.", "Which way HfO2's phases move with more Y, Sr, Ba, Mg or Ce, against experiment: 5 of 6 go the right way. This met our marks. The wrong one is Mg's.", "Other dopants weren't checked, nor the effects of vacancies or strain.", "VASP's r²SCAN+rVV10 differs by 6% on 23 energies (of 36 meV per formula unit on average).", "In undoped crystals, on 33 energies (of 47 meV per formula unit on average), the differences from the RPA are 6% for r²SCAN+rVV10, 33% for r²SCAN, 13% for PBEsol, 35% for LDA and 50% for HSE06.", "A doped cell's stress-free phases are searched twice, the second time harder. So a lower form may remain.", "Another quasi-random arrangement of the dopants changed 84 energies between phases by 24% on average, and 28 meV per formula unit at most."], "doubts": ["Some of these results are doubtful; see the notes after them."], "energy_over_the_monoclinic_phase_meV_per_formula_unit": {"antipolar orthorhombic (Pbca)": {"r²SCAN+rVV10": -31.5, "r²SCAN": -14.8, "PBEsol": -15.7, "LDA": -33.8, "HSE06": -4.1, "methods_agree_on_the_sign": "yes"}, "tetragonal (P4₂/nmc)": {"r²SCAN+rVV10": -49.6, "r²SCAN": -27.3, "PBEsol": -34.6, "LDA": -75.0, "HSE06": -18.5, "methods_agree_on_the_sign": "yes"}, "best-oriented polar": {"r²SCAN+rVV10": -8.8, "r²SCAN": 3.8, "PBEsol": 2.9, "LDA": -11.5, "HSE06": 12.2, "methods_agree_on_the_sign": "no"}}, "lowest_of_these": {"r²SCAN+rVV10": "tetragonal", "r²SCAN": "tetragonal", "PBEsol": "tetragonal", "LDA": "tetragonal", "HSE06": "tetragonal"}, "phases": {"polar orthorhombic (Pca2₁)": {"search": "PET-MAD relaxed 17 starts, of which 17 kept this phase, and r²SCAN+rVV10 refined 1.", "not_found": "In r²SCAN+rVV10 it relaxed to a structure nearer to the tetragonal phase. It ended 0.21 Å rms from the pure tetragonal phase, with 0 atoms over 0.7 Å from its sites, and 13% of the way to the polar phase. That end lies at -30.5 meV per formula unit from the monoclinic phase."}, "monoclinic (P2₁/c)": {"search": "PET-MAD relaxed 20 starts, of which 19 kept this phase, and r²SCAN+rVV10 refined 4.", "r²SCAN+rVV10": {"a_b_c_A": [5.187, 5.008, 5.416], "angles_deg": [97.5, 90.3, 90.0], "volume_per_cation_site_A3": 34.88, "by_element": {"Gd": {"coordination": 6.6, "bond_A": 2.297, "bader_charge_e": 2.19}, "Zr": {"coordination": 6.4, "bond_A": 2.118, "bader_charge_e": 2.67}, "O": {"coordination": 3.3, "bond_A": 2.131, "bader_charge_e": -1.35}}, "mean_stress_in_the_plane_GPa": -8.5}, "r²SCAN": {"a_b_c_A": [5.203, 5.019, 5.439], "angles_deg": [97.6, 90.3, 90.0]}, "PBEsol": {"a_b_c_A": [5.173, 4.997, 5.412], "angles_deg": [97.8, 90.3, 90.0]}, "LDA": {"a_b_c_A": [5.124, 4.963, 5.369], "angles_deg": [97.8, 90.3, 90.0]}, "gap_eV": {"r²SCAN+rVV10": 4.06, "r²SCAN": 4.1, "PBEsol": 3.59, "LDA": 3.56, "HSE06": 5.16}, "lowest_sites_found": [{"what": "anion vacancy", "bonded_sites": ["Gd", "Zr", "Zr"], "nearest_dopant_A": 2.1, "nearest_vacancy_A": 5.4}, {"what": "anion vacancy", "bonded_sites": ["Zr", "Zr", "Zr"], "nearest_dopant_A": 3.5, "nearest_vacancy_A": 5.4}]}, "antipolar orthorhombic (Pbca)": {"search": "PET-MAD relaxed 19 starts, of which 19 kept this phase, and r²SCAN+rVV10 refined 1.", "r²SCAN+rVV10": {"a_b_c_A": [5.187, 5.008, 5.311], "angles_deg": [90.6, 90.5, 90.0], "volume_per_cation_site_A3": 34.49, "by_element": {"Gd": {"coordination": 6.8, "bond_A": 2.318, "bader_charge_e": 2.2}, "Zr": {"coordination": 6.6, "bond_A": 2.139, "bader_charge_e": 2.68}, "O": {"coordination": 3.4, "bond_A": 2.151, "bader_charge_e": -1.35}}, "mean_stress_in_the_plane_GPa": -1.5}, "r²SCAN": {"a_b_c_A": [5.203, 5.019, 5.321], "angles_deg": [90.7, 90.5, 90.0]}, "PBEsol": {"a_b_c_A": [5.173, 4.997, 5.296], "angles_deg": [90.7, 90.5, 90.0]}, "LDA": {"a_b_c_A": [5.124, 4.963, 5.255], "angles_deg": [90.7, 90.4, 90.0]}, "gap_eV": {"r²SCAN+rVV10": 4.14, "r²SCAN": 4.17, "PBEsol": 3.67, "LDA": 3.67, "HSE06": 5.24}, "lowest_sites_found": [{"what": "anion vacancy", "bonded_sites": ["Gd", "Zr", "Zr"], "nearest_dopant_A": 2.0, "nearest_vacancy_A": 5.2}, {"what": "anion vacancy", "bonded_sites": ["Zr", "Zr", "Zr"], "nearest_dopant_A": 3.5, "nearest_vacancy_A": 5.2}]}, "tetragonal (P4₂/nmc)": {"search": "PET-MAD relaxed 19 starts, of which 19 kept this phase, and r²SCAN+rVV10 refined 3.", "r²SCAN+rVV10": {"a_b_c_A": [5.187, 5.008, 5.198], "angles_deg": [90.1, 90.1, 90.0], "volume_per_cation_site_A3": 33.76, "by_element": {"Gd": {"coordination": 7.8, "bond_A": 2.352, "bader_charge_e": 2.22}, "Zr": {"coordination": 6.7, "bond_A": 2.148, "bader_charge_e": 2.69}, "O": {"coordination": 3.5, "bond_A": 2.167, "bader_charge_e": -1.36}}, "mean_stress_in_the_plane_GPa": -3.7, "rms_shift_from_the_pure_phase_A": 0.2, "share_of_Hf_and_Zr_with_eight_bonds_of_those_that_vacancies_allow": 0.9}, "r²SCAN": {"a_b_c_A": [5.203, 5.019, 5.22], "angles_deg": [90.5, 89.6, 90.0]}, "PBEsol": {"a_b_c_A": [5.173, 4.997, 5.177], "angles_deg": [90.1, 90.1, 90.0]}, "LDA": {"a_b_c_A": [5.124, 4.963, 5.121], "angles_deg": [90.1, 90.1, 90.0]}, "gap_eV": {"r²SCAN+rVV10": 4.37, "r²SCAN": 4.38, "PBEsol": 3.85, "LDA": 3.83, "HSE06": 5.52}, "lowest_sites_found": [{"what": "anion vacancy", "bonded_sites": ["Zr", "Zr", "Zr", "Zr"], "nearest_dopant_A": 4.2, "nearest_vacancy_A": 6.3}, {"what": "anion vacancy", "bonded_sites": ["Zr", "Zr", "Zr", "Zr"], "nearest_dopant_A": 4.1, "nearest_vacancy_A": 6.3}]}, "best-oriented polar": {"search": "PET-MAD relaxed 18 starts, of which 18 kept this phase, and r²SCAN+rVV10 refined 1.", "r²SCAN+rVV10": {"a_b_c_A": [5.187, 5.008, 5.333], "angles_deg": [89.9, 89.9, 90.0], "volume_per_cation_site_A3": 34.63, "by_element": {"Gd": {"coordination": 6.9, "bond_A": 2.324, "bader_charge_e": 2.21}, "Zr": {"coordination": 6.5, "bond_A": 2.132, "bader_charge_e": 2.67}, "O": {"coordination": 3.3, "bond_A": 2.145, "bader_charge_e": -1.35}}, "mean_stress_in_the_plane_GPa": -2.8}, "r²SCAN": {"a_b_c_A": [5.203, 5.019, 5.347], "angles_deg": [89.9, 89.9, 90.0]}, "PBEsol": {"a_b_c_A": [5.173, 4.997, 5.318], "angles_deg": [89.9, 89.9, 90.0]}, "LDA": {"a_b_c_A": [5.124, 4.963, 5.275], "angles_deg": [89.9, 89.9, 90.0]}, "gap_eV": {"r²SCAN+rVV10": 3.93, "r²SCAN": 4.0, "PBEsol": 3.52, "LDA": 3.48, "HSE06": 5.03}}, "non-polar orthorhombic (Pbcn)": {"not_found": "It wasn't found without stress, so it wasn't tried as a film."}}, "r²SCAN+rVV10_structure_of_the_polar_start's_end": {"cell_A": [[10.375, 0.0, 0.0], [0.0, 10.016, 0.0], [-0.114, -0.191, 10.337]], "fractional_positions": {"Gd": "0.9939 0.0123 0.0148; 0.2517 0.5000 0.2669; 0.4923 0.4975 0.5133; 0.4918 0.7521 0.7674", "Zr": "0.0010 0.9979 0.5124; 0.0084 0.2531 0.2744; 0.9967 0.2515 0.7632; 0.0138 0.5128 0.0072; 0.9989 0.4998 0.5185; 0.0038 0.7471 0.2670; 0.9989 0.7545 0.7642; 0.2396 0.0004 0.2573; 0.2481 0.0079 0.7682; 0.2503 0.2546 0.0147; 0.2595 0.2313 0.5080; 0.2478 0.5010 0.7621; 0.2491 0.7577 0.0144; 0.2389 0.7465 0.5262; 0.5015 0.0098 0.0151; 0.5105 0.0091 0.5294; 0.5197 0.2577 0.2488; 0.5009 0.2612 0.7638; 0.5044 0.5029 0.0079; 0.5077 0.7406 0.2523; 0.7364 0.9914 0.2737; 0.7502 0.9923 0.7607; 0.7449 0.2453 0.9979; 0.7492 0.2499 0.5100; 0.7476 0.5148 0.2774; 0.7496 0.5054 0.7635; 0.7476 0.7559 0.0073; 0.7458 0.7480 0.5216", "O": "0.1499 0.1357 0.1400; 0.1064 0.1181 0.3833; 0.1472 0.1267 0.6333; 0.1133 0.1371 0.8766; 0.0951 0.3834 0.1499; 0.1365 0.3670 0.4180; 0.0937 0.3906 0.6665; 0.1524 0.3888 0.9091; 0.1400 0.6368 0.1289; 0.1042 0.6219 0.3889; 0.1276 0.6276 0.6348; 0.1095 0.6318 0.8801; 0.1016 0.8806 0.1527; 0.1468 0.8717 0.3953; 0.1047 0.8805 0.6459; 0.1433 0.8800 0.8912; 0.3990 0.1113 0.1586; 0.3499 0.0650 0.4146; 0.4001 0.1235 0.6536; 0.3581 0.1349 0.8993; 0.3830 0.3627 0.1222; 0.3887 0.3416 0.3779; 0.3448 0.3644 0.6367; 0.3980 0.3892 0.8749; 0.4035 0.6122 0.1417; 0.3678 0.6726 0.3916; 0.3659 0.6199 0.6457; 0.3541 0.6269 0.9034; 0.3505 0.8571 0.1687; 0.3559 0.8828 0.6239; 0.3836 0.8887 0.9048; 0.6511 0.1261 0.1351; 0.6002 0.1246 0.3865; 0.6497 0.1243 0.6331; 0.6035 0.1307 0.8882; 0.6402 0.3829 0.1352; 0.6464 0.3713 0.3836; 0.6102 0.3702 0.6435; 0.6447 0.3782 0.8857; 0.6485 0.6370 0.1407; 0.6185 0.6255 0.3818; 0.6434 0.6244 0.6384; 0.6171 0.6240 0.8935; 0.5975 0.8827 0.1427; 0.6235 0.8743 0.3939; 0.6156 0.8789 0.6410; 0.6431 0.8865 0.8979; 0.8931 0.1932 0.1247; 0.8531 0.1283 0.3797; 0.8996 0.1322 0.6283; 0.8511 0.1283 0.8731; 0.8912 0.3859 0.3679; 0.8525 0.3810 0.6289; 0.8953 0.3743 0.9007; 0.8964 0.5959 0.1568; 0.8612 0.6306 0.4062; 0.8854 0.6283 0.6517; 0.8630 0.6244 0.9018; 0.8467 0.8791 0.1389; 0.8880 0.8788 0.3826; 0.8601 0.8811 0.6291; 0.8819 0.8718 0.8767"}}, "notes_on_the_results": {"doubts": ["Of the Hf and Zr that could have eight bonds in the tetragonal cell, fewer keep them in r²SCAN (62%) than in r²SCAN+rVV10 (90%). So that cell has distorted there, and part of the difference between the functionals is one of structure.", "Of two searches for the stress-free polar phase, before any neutral vacancy was added, the less distorted cell was kept, which lay 16% of the way to another phase or variant. The other, at 45%, was 22 meV per formula unit lower in r²SCAN+rVV10."]}, "run_times": ["one phase's search with PET-MAD, and its r²SCAN+rVV10 relaxations in our DFT code, 10 runs (94 atoms): 1,242 to 8,361 s each on 4 vCPUs (AMD EPYC).", "tighter r²SCAN+rVV10 relaxations of the phases in our DFT code, 5 runs (94 atoms): 67 to 91 s each on 8 vCPUs (AMD EPYC 9755, Intel Xeon).", "one phase's r²SCAN+rVV10 relaxations in our DFT code as a clamped film, with starts and steps from PET-MAD, 5 runs (94 atoms): 221 to 1,047 s each on 8 vCPUs (AMD EPYC, AMD EPYC 9755, Intel Xeon).", "r²SCAN+rVV10 single points in our DFT code, with a search for lower electronic states and Bader charges (94 atoms): 1,010 s on 8 vCPUs (AMD EPYC 9755).", "the phases, bands and saddle relaxed again in r²SCAN, in our DFT code, with steps from PET-MAD (94 atoms): 433 s on 8 vCPUs (AMD EPYC 9755).", "tighter r²SCAN relaxations of the phases in our DFT code (94 atoms): 208 s on 8 vCPUs (AMD EPYC 9755).", "r²SCAN single points in our DFT code, with a search for lower electronic states (94 atoms): 289 s on 8 vCPUs (AMD EPYC 9755).", "the phases, bands and saddle relaxed again in PBEsol, in our DFT code, with steps from PET-MAD (94 atoms): 165 s on 8 vCPUs (AMD EPYC 9755).", "tighter PBEsol relaxations of the phases in our DFT code (94 atoms): 232 s on 8 vCPUs (AMD EPYC 9755).", "PBEsol single points in our DFT code, with a search for lower electronic states (94 atoms): 240 s on 8 vCPUs (AMD EPYC 9755).", "the phases, bands and saddle relaxed again in LDA, in our DFT code, with steps from PET-MAD (94 atoms): 286 s on 8 vCPUs (AMD EPYC 9755).", "tighter LDA relaxations of the phases in our DFT code (94 atoms): 197 s on 8 vCPUs (AMD EPYC 9755).", "LDA single points in our DFT code, with a search for lower electronic states (94 atoms): 236 s on 8 vCPUs (AMD EPYC 9755).", "HSE06 single points in our DFT code, with a search for lower electronic states (94 atoms): 31 s on one H100."]}